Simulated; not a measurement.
{"formula": "Cs2SeO4", "space_group": "Pnma", "property": "infrared spectrum", "method": {"name": "r²SCAN, from the harmonic vibrations at Γ and the Born charges", "program": "dft", "known_error": "In our tests of r²SCAN on 200 measured infrared and Raman lines of 41 crystals, half of the frequencies were within 1.6% and nine in ten within 7%, soft ones worst, but no intensity was compared with a measurement."}, "notes": ["By symmetry, the optical modes are 13Ag + 8B1g + 13B2g + 8B3g, seen in Raman spectra alone; 12B1u + 7B2u + 12B3u, seen in infrared spectra alone; and 8Au, seen in neither.", "Only a few kinds of bond are examined in naming a mode's motion, so it may also stretch others.", "The lines are at their harmonic, transverse frequencies. Stability away from Γ wasn't calculated. Intensities are areas, averaged over directions and for a mole of the formula as it's written. A relative one has the largest as 100, and is null where symmetry forbids the line. Brackets give the direction of the field that is absorbed. Only the main shares of the kinetic energy are given.", "The remaining notes are on the crystal's structure and ground state.", "The gap in r²SCAN is typically 20 to 30% too narrow, by our tests."], "caution": "Some of these results are doubtful; see the notes after them.", "structure": {"cell": {"a": 8.415, "b": 6.436, "c": 11.296}, "sites": [["Cs", "4c", 0.0114, 0.25, 0.2028], ["Cs", "4c", 0.3264, 0.25, 0.9094], ["Se", "4c", 0.2649, 0.25, 0.5808], ["O", "4c", 0.2011, 0.25, 0.4422], ["O", "4c", 0.4605, 0.25, 0.5858], ["O", "8d", 0.1955, 0.0405, 0.6477]], "relaxed_in": "r²SCAN", "starting_structure": "a measured one from the Crystallography Open Database"}, "values": {"infrared_active_lines": 31, "strongest_line_cm-1": 848, "its_intensity_km_per_mol": 486, "total_intensity_km_per_mol": 2106, "highest_polar_longitudinal_frequency_cm-1": 892, "lines": [{"frequency_cm-1": 32, "symmetry": "Ag", "relative_intensity": null, "raman_active": true, "kinetic_energy": "Cs 70%, O 21%"}, {"frequency_cm-1": 38, "symmetry": "Au", "relative_intensity": null, "raman_active": false, "kinetic_energy": "Cs 58%, O 26%, Se 16%"}, {"frequency_cm-1": 39, "symmetry": "B1u (∥ c)", "relative_intensity": 0, "raman_active": false, "kinetic_energy": "Cs 75%"}, {"frequency_cm-1": 43, "symmetry": "B1g", "relative_intensity": null, "raman_active": true, "kinetic_energy": "Cs 72%"}, {"frequency_cm-1": 44, "symmetry": "B3g", "relative_intensity": null, "raman_active": true, "kinetic_energy": "Cs 83%"}, {"frequency_cm-1": 49, "symmetry": "Ag", "relative_intensity": null, "raman_active": true, "kinetic_energy": "Cs 73%, Se 16%"}, {"frequency_cm-1": 50, "symmetry": "Au", "relative_intensity": null, "raman_active": false, "kinetic_energy": "Cs 85%"}, {"frequency_cm-1": 50, "symmetry": "B2g", "relative_intensity": null, "raman_active": true, "kinetic_energy": "Cs 95%"}, {"frequency_cm-1": 51, "symmetry": "Ag", "relative_intensity": null, "raman_active": true, "kinetic_energy": "Cs 94%"}, {"frequency_cm-1": 51, "symmetry": "B1g", "relative_intensity": null, "raman_active": true, "kinetic_energy": "Cs 85%"}, {"frequency_cm-1": 54, "symmetry": "B3u (∥ a)", "relative_intensity": 0, "raman_active": false, "kinetic_energy": "Cs 97%"}, {"frequency_cm-1": 54, "symmetry": "B2g", "relative_intensity": null, "raman_active": true, "kinetic_energy": "Cs 92%"}, {"frequency_cm-1": 54, "symmetry": "B3g", "relative_intensity": null, "raman_active": true, "kinetic_energy": "Cs 80%"}, {"frequency_cm-1": 58, "symmetry": "Ag", "relative_intensity": null, "raman_active": true, "kinetic_energy": "Cs 92%"}, {"frequency_cm-1": 61, "symmetry": "B3u (∥ a)", "relative_intensity": 0, "raman_active": false, "kinetic_energy": "Cs 98%"}, {"frequency_cm-1": 62, "symmetry": "B1u (∥ c)", "relative_intensity": 0, "raman_active": false, "kinetic_energy": "Cs 90%"}, {"frequency_cm-1": 63, "symmetry": "B3u (∥ a)", "relative_intensity": 0, "raman_active": false, "kinetic_energy": "Cs 90%"}, {"frequency_cm-1": 63, "symmetry": "B2u (∥ b)", "relative_intensity": 3, "raman_active": false, "kinetic_energy": "Cs 69%, O 26%"}, {"frequency_cm-1": 65, "symmetry": "B2g", "relative_intensity": null, "raman_active": true, "kinetic_energy": "Cs 69%, O 16%"}, {"frequency_cm-1": 69, "symmetry": "B2u (∥ b)", "relative_intensity": 5, "raman_active": false, "kinetic_energy": "O 44%, Cs 44%"}, {"frequency_cm-1": 72, "symmetry": "Au", "relative_intensity": null, "raman_active": false, "kinetic_energy": "O 45%, Cs 40%, Se 15%"}, {"frequency_cm-1": 74, "symmetry": "B2g", "relative_intensity": null, "raman_active": true, "kinetic_energy": "Cs 65%, O 21%"}, {"frequency_cm-1": 78, "symmetry": "B3g", "relative_intensity": null, "raman_active": true, "kinetic_energy": "O 68%, Se 24%"}, {"frequency_cm-1": 79, "symmetry": "B1u (∥ c)", "relative_intensity": 4, "raman_active": false, "kinetic_energy": "Cs 56%, O 29%, Se 15%"}, {"frequency_cm-1": 81, "symmetry": "B1g", "relative_intensity": null, "raman_active": true, "kinetic_energy": "O 62%, Cs 20%, Se 19%"}, {"frequency_cm-1": 83, "symmetry": "B1u (∥ c)", "relative_intensity": 6, "raman_active": false, "kinetic_energy": "Cs 52%, O 34%"}, {"frequency_cm-1": 84, "symmetry": "Ag", "relative_intensity": null, "raman_active": true, "kinetic_energy": "Se 45%, O 42%", "motion": "shifts SeO₄ groups"}, {"frequency_cm-1": 86, "symmetry": "B2g", "relative_intensity": null, "raman_active": true, "kinetic_energy": "O 52%, Cs 29%, Se 19%"}, {"frequency_cm-1": 88, "symmetry": "B1u (∥ c)", "relative_intensity": 3, "raman_active": false, "kinetic_energy": "O 40%, Cs 38%, Se 22%"}, {"frequency_cm-1": 91, "symmetry": "B2u (∥ b)", "relative_intensity": 0, "raman_active": false, "kinetic_energy": "O 95%", "motion": "turns SeO₄ groups"}, {"frequency_cm-1": 91, "symmetry": "B3g", "relative_intensity": null, "raman_active": true, "kinetic_energy": "O 69%, Cs 16%", "motion": "turns SeO₄ groups"}, {"frequency_cm-1": 92, "symmetry": "Au", "relative_intensity": null, "raman_active": false, "kinetic_energy": "O 82%", "motion": "turns SeO₄ groups"}, {"frequency_cm-1": 92, "symmetry": "B3u (∥ a)", "relative_intensity": 3, "raman_active": false, "kinetic_energy": "O 72%", "motion": "turns SeO₄ groups"}, {"frequency_cm-1": 92, "symmetry": "Ag", "relative_intensity": null, "raman_active": true, "kinetic_energy": "O 36%, Cs 35%, Se 29%"}, {"frequency_cm-1": 94, "symmetry": "B3u (∥ a)", "relative_intensity": 11, "raman_active": false, "kinetic_energy": "Se 40%, O 34%, Cs 27%", "motion": "shifts SeO₄ groups"}, {"frequency_cm-1": 95, "symmetry": "B2g", "relative_intensity": null, "raman_active": true, "kinetic_energy": "Se 43%, O 32%, Cs 24%", "motion": "shifts SeO₄ groups"}, {"frequency_cm-1": 99, "symmetry": "B1g", "relative_intensity": null, "raman_active": true, "kinetic_energy": "O 78%", "motion": "turns SeO₄ groups"}, {"frequency_cm-1": 100, "symmetry": "B2u (∥ b)", "relative_intensity": 10, "raman_active": false, "kinetic_energy": "O 65%, Cs 18%, Se 17%"}, {"frequency_cm-1": 102, "symmetry": "B3g", "relative_intensity": null, "raman_active": true, "kinetic_energy": "O 85%", "motion": "turns SeO₄ groups"}, {"frequency_cm-1": 103, "symmetry": "Au", "relative_intensity": null, "raman_active": false, "kinetic_energy": "O 82%", "motion": "turns SeO₄ groups"}, {"frequency_cm-1": 104, "symmetry": "Ag", "relative_intensity": null, "raman_active": true, "kinetic_energy": "O 70%, Cs 24%", "motion": "turns SeO₄ groups"}, {"frequency_cm-1": 104, "symmetry": "B1u (∥ c)", "relative_intensity": 4, "raman_active": false, "kinetic_energy": "O 57%, Cs 24%, Se 19%"}, {"frequency_cm-1": 106, "symmetry": "B1g", "relative_intensity": null, "raman_active": true, "kinetic_energy": "O 85%", "motion": "turns SeO₄ groups"}, {"frequency_cm-1": 110, "symmetry": "B2g", "relative_intensity": null, "raman_active": true, "kinetic_energy": "O 58%, Cs 25%, Se 18%"}, {"frequency_cm-1": 110, "symmetry": "B3u (∥ a)", "relative_intensity": 1, "raman_active": false, "kinetic_energy": "O 57%, Se 34%", "motion": "shifts SeO₄ groups"}, {"frequency_cm-1": 318, "symmetry": "Ag", "relative_intensity": null, "raman_active": true, "kinetic_energy": "O 100%", "motion": "bends SeO₄ groups"}, {"frequency_cm-1": 322, "symmetry": "B3u (∥ a)", "relative_intensity": 0, "raman_active": false, "kinetic_energy": "O 100%", "motion": "bends SeO₄ groups"}, {"frequency_cm-1": 323, "symmetry": "B2u (∥ b)", "relative_intensity": 0, "raman_active": false, "kinetic_energy": "O 100%", "motion": "bends SeO₄ groups"}, {"frequency_cm-1": 323, "symmetry": "B2g", "relative_intensity": null, "raman_active": true, "kinetic_energy": "O 100%", "motion": "bends SeO₄ groups"}, {"frequency_cm-1": 324, "symmetry": "Au", "relative_intensity": null, "raman_active": false, "kinetic_energy": "O 100%", "motion": "bends SeO₄ groups"}, {"frequency_cm-1": 328, "symmetry": "B3g", "relative_intensity": null, "raman_active": true, "kinetic_energy": "O 100%", "motion": "bends SeO₄ groups"}, {"frequency_cm-1": 328, "symmetry": "B1g", "relative_intensity": null, "raman_active": true, "kinetic_energy": "O 100%", "motion": "bends SeO₄ groups"}, {"frequency_cm-1": 328, "symmetry": "B1u (∥ c)", "relative_intensity": 0, "raman_active": false, "kinetic_energy": "O 100%", "motion": "bends SeO₄ groups"}, {"frequency_cm-1": 393, "symmetry": "B1u (∥ c)", "relative_intensity": 28, "raman_active": false, "kinetic_energy": "O 75%, Se 25%", "motion": "bends SeO₄ groups"}, {"frequency_cm-1": 397, "symmetry": "Ag", "relative_intensity": null, "raman_active": true, "kinetic_energy": "O 76%, Se 24%", "motion": "bends SeO₄ groups"}, {"frequency_cm-1": 397, "symmetry": "Au", "relative_intensity": null, "raman_active": false, "kinetic_energy": "O 75%, Se 24%", "motion": "bends SeO₄ groups"}, {"frequency_cm-1": 397, "symmetry": "B2u (∥ b)", "relative_intensity": 31, "raman_active": false, "kinetic_energy": "O 75%, Se 25%", "motion": "bends SeO₄ groups"}, {"frequency_cm-1": 401, "symmetry": "B3u (∥ a)", "relative_intensity": 33, "raman_active": false, "kinetic_energy": "O 76%, Se 24%", "motion": "bends SeO₄ groups"}, {"frequency_cm-1": 402, "symmetry": "B3g", "relative_intensity": null, "raman_active": true, "kinetic_energy": "O 77%, Se 23%", "motion": "bends SeO₄ groups"}, {"frequency_cm-1": 402, "symmetry": "B1g", "relative_intensity": null, "raman_active": true, "kinetic_energy": "O 76%, Se 23%", "motion": "bends SeO₄ groups"}, {"frequency_cm-1": 403, "symmetry": "B2g", "relative_intensity": null, "raman_active": true, "kinetic_energy": "O 78%, Se 22%", "motion": "bends SeO₄ groups"}, {"frequency_cm-1": 406, "symmetry": "B1u (∥ c)", "relative_intensity": 2, "raman_active": false, "kinetic_energy": "O 77%, Se 22%", "motion": "bends SeO₄ groups"}, {"frequency_cm-1": 411, "symmetry": "Ag", "relative_intensity": null, "raman_active": true, "kinetic_energy": "O 78%, Se 22%", "motion": "bends SeO₄ groups"}, {"frequency_cm-1": 412, "symmetry": "B3u (∥ a)", "relative_intensity": 0, "raman_active": false, "kinetic_energy": "O 81%, Se 19%", "motion": "bends SeO₄ groups"}, {"frequency_cm-1": 422, "symmetry": "B2g", "relative_intensity": null, "raman_active": true, "kinetic_energy": "O 80%, Se 19%", "motion": "bends SeO₄ groups"}, {"frequency_cm-1": 827, "symmetry": "B1u (∥ c)", "relative_intensity": 4, "raman_active": false, "kinetic_energy": "O 99%", "motion": "stretches Se–O symmetrically"}, {"frequency_cm-1": 828, "symmetry": "Ag", "relative_intensity": null, "raman_active": true, "kinetic_energy": "O 99%", "motion": "stretches Se–O symmetrically"}, {"frequency_cm-1": 828, "symmetry": "B3u (∥ a)", "relative_intensity": 1, "raman_active": false, "kinetic_energy": "O 99%", "motion": "stretches Se–O symmetrically"}, {"frequency_cm-1": 828, "symmetry": "B2g", "relative_intensity": null, "raman_active": true, "kinetic_energy": "O 99%", "motion": "stretches Se–O symmetrically"}, {"frequency_cm-1": 842, "symmetry": "Ag", "relative_intensity": null, "raman_active": true, "kinetic_energy": "O 79%, Se 21%", "motion": "stretches Se–O antisymmetrically"}, {"frequency_cm-1": 846, "symmetry": "B1u (∥ c)", "relative_intensity": 90, "raman_active": false, "kinetic_energy": "O 79%, Se 21%", "motion": "stretches Se–O antisymmetrically"}, {"frequency_cm-1": 848, "symmetry": "B2u (∥ b)", "relative_intensity": 100, "raman_active": false, "kinetic_energy": "O 78%, Se 22%", "motion": "stretches Se–O antisymmetrically"}, {"frequency_cm-1": 848, "symmetry": "B2g", "relative_intensity": null, "raman_active": true, "kinetic_energy": "O 79%, Se 21%", "motion": "stretches Se–O antisymmetrically"}, {"frequency_cm-1": 848, "symmetry": "Au", "relative_intensity": null, "raman_active": false, "kinetic_energy": "O 78%, Se 22%", "motion": "stretches Se–O antisymmetrically"}, {"frequency_cm-1": 848, "symmetry": "B1g", "relative_intensity": null, "raman_active": true, "kinetic_energy": "O 78%, Se 22%", "motion": "stretches Se–O antisymmetrically"}, {"frequency_cm-1": 849, "symmetry": "B3g", "relative_intensity": null, "raman_active": true, "kinetic_energy": "O 78%, Se 22%", "motion": "stretches Se–O antisymmetrically"}, {"frequency_cm-1": 858, "symmetry": "B3u (∥ a)", "relative_intensity": 90, "raman_active": false, "kinetic_energy": "O 79%, Se 21%", "motion": "stretches Se–O antisymmetrically"}, {"frequency_cm-1": 865, "symmetry": "B1u (∥ c)", "relative_intensity": 0, "raman_active": false, "kinetic_energy": "O 78%, Se 22%", "motion": "stretches Se–O antisymmetrically"}, {"frequency_cm-1": 865, "symmetry": "Ag", "relative_intensity": null, "raman_active": true, "kinetic_energy": "O 78%, Se 22%", "motion": "stretches Se–O antisymmetrically"}, {"frequency_cm-1": 876, "symmetry": "B2g", "relative_intensity": null, "raman_active": true, "kinetic_energy": "O 77%, Se 23%", "motion": "stretches Se–O antisymmetrically"}, {"frequency_cm-1": 878, "symmetry": "B3u (∥ a)", "relative_intensity": 0, "raman_active": false, "kinetic_energy": "O 78%, Se 22%", "motion": "stretches Se–O antisymmetrically"}]}, "ground_state": {"method": "r²SCAN", "program": "dft", "energy_above_hull_meV_per_atom": 0, "magnetic_order": "none"}, "notes_on_the_results": {"notes": ["The second strongest line, at 846 cm⁻¹, is 90% as strong as the strongest, so a small error could make them change places.", "The Born charges, as means over directions and each element's atoms, are 1.36 for Cs, 3.07 for Se and −1.45 for O. A line's dipole needn't follow from the mean Born charges, since their principal values run from −2.09 to −1.06 for O.", "The remaining notes are on the crystal's structure and ground state.", "Learned potentials relaxed some other structures of this formula and put them higher, and DFT didn't calculate them, so one may still be lower."]}, "run_times": {"this_property": ["r²SCAN DFPT Γ-point phonons, permittivity and Born charges with their ground state (28 atoms, 18 k-points, further k-points of its own for the field's response): 3.7 min on 16 vCPUs (Intel Xeon)."]}}